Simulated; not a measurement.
{"formula": "LiNiPO4", "space_group": "Pnma", "property": "a first look at the phonon spectrum and its stability", "method": {"name": "harmonic phonons in a learned potential, starting from the crystal as relaxed in r²SCAN+U (U = 2.4 eV on Ni)", "program": "the learned potential PET-OMat", "settings": {"potential": "PET-OMat"}, "run_in": "PET-OMat", "by_quantity": ["standard entropy: PET-OMat, harmonic, on a structure that the potential relaxed and DFT didn't, at 298 K", "heat capacity: PET-OMat, harmonic, at constant volume, on a structure that the potential relaxed and DFT didn't, at 298 K", "highest phonon at Γ without LO–TO splitting: PET-OMat, harmonic, on a structure that the potential relaxed and DFT didn't"], "in_general": "The potential, and not DFT, relaxes the crystal. Force constants come from moving each atom in a supercell. A potential has no electric fields or spins, so the LO–TO splitting is missing. In PET-MAD, 14 of 217 non-magnetic crystals known at room temperature have imaginary modes, and nine in ten of the stable ones' entropies lie within 8% of measured ones (CRC Handbook; Robie and Hemingway, 1995). The potential gives the forces, and no DFT is run. Our own scripts relax the crystal, and find the force constants and frequencies at the calculated wavevectors. phonopy interpolates, and the scripts sum over its modes."}, "notes": ["Dispersion: every mode's frequency in cm⁻¹ along three lines from Γ, in the reciprocal axes of the conventional cell, up to the wave that doubles the primitive cell. A point with * is interpolated. On a superlattice under 10 Å across, a low mode with * can be off by half or more, as one was in HfVGe."], "structure": {"cell": {"a": 10.036, "b": 5.852, "c": 4.676}, "sites": [["Li", "4a", 0, 0, 0], ["Ni", "4c", 0.2253, 0.25, 0.4828], ["P", "4c", 0.4065, 0.25, 0.917], ["O", "4c", 0.0496, 0.25, 0.703], ["O", "4c", 0.4017, 0.25, 0.2424], ["O", "8d", 0.165, 0.5417, 0.2758]], "relaxed_in": "r²SCAN+U (U = 2.4 eV on Ni)", "starting_structure": "a measured one from the Crystallography Open Database"}, "values": {"has_no_imaginary_phonon_by_a_learned_potential": true, "lowest_optical_phonon_at_Γ_(negative_if_imaginary)_by_a_learned_potential_in_cm⁻¹": 105, "highest_phonon_at_Γ_without_the_LO_shift_by_a_learned_potential_in_cm⁻¹": 1095, "lowest_phonon_among_the_waves_that_double_the_cell_(negative_if_imaginary)_by_a_learned_potential_in_cm⁻¹": 63, "most_imaginary_phonon_(negative_or_0_if_there_is_none)_by_a_learned_potential_in_cm⁻¹": 0, "top_of_the_phonon_spectrum_by_a_learned_potential_in_cm⁻¹": 1110, "mean_phonon_frequency_by_a_learned_potential_in_cm⁻¹": 446, "ratio_of_the_lowest_phonon_gap's_upper_edge_to_its_lower_(1_if_there_is_no_gap)_by_a_learned_potential": 1.14, "zero-point_energy_by_a_learned_potential_in_meV_per_atom": 82.9, "vibrational_entropy_at_298_K_by_a_learned_potential_in_J/(K·mol_of_atoms)": 16.1, "harmonic_heat_capacity_at_298_K_by_a_learned_potential_in_J/(K·mol_of_atoms)": 17.2}, "notes_on_the_results": {"notes": ["Harmonic phonons in the learned potential PET-OMat, which learned PBE, from moving each atom in a supercell at least 9 Å across. The potential itself relaxed the crystal, to 10.12 Å³ per atom, and every value here is for that structure, which DFT didn't relax. The potential has no electric fields, so a polar insulator's LO–TO splitting is missing, and the top of its spectrum may be too low. PET-OMat learned the oxides and fluorides of Ni with a Hubbard U. PET-OMat takes no spins as input, and learned mostly from parallel ones.", "Stability: no mode is imaginary at the wavevectors that were calculated, and the interpolation finds none between them, though it can miss a weak instability to a uniform strain.", "At Γ the optical modes are at 105, 115, 120, 151, 161, 168, 172, 172, 177, 179, 180, 182, 185, 185, 187, 193, 207, 217, 221, 224, 234, 240, 241, 242, 243, 244, 248, 267, 269, 283, 286, 291, 296, 297, 305, 309, 311, 326, 334, 339, 342, 399, 414, 414, 418, 429, 436, 439, 444, 466, 471, 484, 493, 515, 517, 545, 549, 549, 557, 557, 568, 605, 609, 618, 621, 888, 891, 894, 897, 899, 906, 932, 940, 963, 975, 982, 1025, 1026, 1040, 1053 and 1095 cm⁻¹. The whole spectrum's top is 1110 cm⁻¹.", "On the zone's boundary, where a wave doubles the cell, the lowest mode at each point is 63 cm⁻¹ at q = (1/2, 0, 0), 104 cm⁻¹ at q = (0, 1/2, 0), 112 cm⁻¹ at q = (0, 0, 1/2), 113 cm⁻¹ at q = (1/2, 1/2, 0), 115 cm⁻¹ at q = (1/2, 0, 1/2), 132 cm⁻¹ at q = (0, 1/2, 1/2) and 134 cm⁻¹ at q = (1/2, 1/2, 1/2). The softest has 40% of its kinetic energy on Ni, 38% on O and 18% on P, and moves the atoms mostly along c. Here q is in the reciprocal axes of the conventional cell.", "Branches, with each element's share of their kinetic energy: 44 from 0 to 351 cm⁻¹ (45% O, 27% Ni, 18% Li); 20 from 399 to 568 cm⁻¹ (71% O, 19% Li); 4 from 599 to 636 cm⁻¹ (78% O, 18% P); 8 from 882 to 954 cm⁻¹ (78% O, 21% P); 8 from 963 to 1110 cm⁻¹ (56% O, 43% P). The widest gap between them spans 246 cm⁻¹. The lowest gap runs from 351 to 399 cm⁻¹, and the frequency of its upper edge is 1.14 times that of its lower edge.", "The mean frequency is 446 cm⁻¹. By element it is 316 for Li, 201 for Ni, 617 for P and 497 for O. At 298 K the root-mean-square displacement along one axis, averaged over all directions, is 0.134 Å for Li, 0.072 Å for Ni, 0.063 Å for P and 0.081 Å for O. On a superlattice under 10 Å across they may be off by 5% or more, since it has few of the long waves on which they rest.", "The zero-point energy is 82.9 meV per atom, and the vibrational free energy, with it, is 62 meV per atom at 298 K, −12 at 600 K and −163 at 1000 K. At 298 K the entropy is 16.1 and the heat capacity at constant volume 17.2 J/(K·mol of atoms), which is 69% of 3R. These leave out anharmonicity, thermal expansion and any part of the electrons or spins.", "Along (ζ, 0, 0), ζ = 0: 0 (×3), 105, 115, 120, 151, 161, 168, 172 (×2), 177, 179, 180, 182, 185 (×2), 187, 193, 207, 217, 221, 224, 234, 240, 241, 242, 243, 244, 248, 267, 269, 283, 286, 291, 296, 297, 305, 309, 311, 326, 334, 339, 342, 399, 414, 414, 418, 429, 436, 439, 444, 466, 471, 484, 493, 515, 517, 545, 549, 549, 556, 557, 568, 605, 609, 618, 621, 888, 891, 894, 897, 899, 906, 932, 940, 963, 975, 982, 1025, 1026, 1040, 1053, 1095; ζ = 1/4*: 33, 34, 56, 92, 94, 136, 147, 161, 164, 165, 169, 173, 177, 182, 184, 186, 187, 194, 199, 208, 215, 220, 222, 223, 227, 230, 249, 251, 256, 262, 272, 273, 285, 286, 289, 303, 303, 306, 310, 310, 327, 333, 340, 343, 401, 412, 414, 415, 432, 437, 438, 442, 471, 474, 484, 491, 515, 516, 547, 549, 553, 557, 557, 566, 605, 608, 621, 623, 889, 890, 894, 896, 900, 905, 933, 939, 964, 973, 1006, 1026, 1028, 1041, 1055, 1094; ζ = 1/2: 63 (×2), 66 (×2), 107 (×2), 152 (×2), 164 (×2), 174 (×2), 183 (×2), 185 (×2), 189 (×2), 208 (×2), 211 (×2), 223 (×2), 225 (×2), 253 (×2), 263 (×2), 275 (×2), 284 (×2), 296 (×2), 307 (×2), 316 (×2), 330 (×2), 344 (×2), 406 (×2), 414 (×2), 435 (×2), 439 (×2), 477 (×2), 487 (×2), 516 (×2), 549 (×2), 557 (×2), 562 (×2), 606 (×2), 624 (×2), 890 (×2), 894 (×2), 902 (×2), 936 (×2), 969 (×2), 1024 (×2), 1039 (×2), 1074 (×2).", "Along (0, ζ, 0), ζ = 0: as above; ζ = 1/4*: 52, 57, 93, 115, 127, 128, 145, 151, 152, 163, 167, 174, 189, 191, 193, 194, 194, 198, 201, 212, 221, 222, 227, 236, 238, 239, 245, 245, 248, 251, 264, 268, 278, 285, 288, 288, 291, 305, 311, 315, 329, 330, 333, 334, 403, 421, 422, 423, 432, 443, 449, 455, 465, 468, 477, 484, 516, 520, 542, 545, 554, 560, 561, 566, 608, 609, 617, 620, 882, 886, 890, 894, 916, 930, 936, 953, 965, 987, 998, 1022, 1029, 1042, 1050, 1080; ζ = 1/2: 104 (×2), 109 (×2), 138 (×2), 139 (×2), 156 (×2), 165 (×2), 182 (×2), 199 (×2), 211 (×2), 217 (×2), 221 (×2), 230 (×2), 245 (×2), 249 (×2), 263 (×2), 265 (×2), 271 (×2), 276 (×2), 302 (×2), 313 (×2), 325 (×2), 328 (×2), 413 (×2), 427 (×2), 450 (×2), 461 (×2), 466 (×2), 470 (×2), 525 (×2), 538 (×2), 563 (×2), 563 (×2), 612 (×2), 613 (×2), 888 (×2), 889 (×2), 923 (×2), 954 (×2), 999 (×2), 1010 (×2), 1040 (×2), 1054 (×2).", "Along (0, 0, ζ), ζ = 0: as above; ζ = 1/4*: 65, 70, 113, 122, 124, 125, 154, 156, 161, 165, 168, 172, 183, 186, 188, 189, 191, 199, 212, 215, 217, 224, 227, 227, 228, 233, 237, 240, 242, 246, 261, 264, 270, 272, 290, 292, 296, 301, 307, 310, 316, 321, 332, 351, 405, 411, 419, 420, 442, 447, 447, 449, 462, 469, 498, 501, 512, 512, 538, 543, 557, 559, 560, 566, 599, 600, 615, 636, 889, 890, 897, 900, 903, 912, 926, 936, 965, 979, 981, 1034, 1050, 1052, 1087, 1087; ζ = 1/2: 112 (×2), 127 (×2), 144 (×2), 155 (×2), 157 (×2), 162 (×2), 185 (×2), 192 (×2), 198 (×2), 211 (×2), 214 (×2), 224 (×2), 232 (×2), 235 (×2), 247 (×2), 262 (×2), 266 (×2), 290 (×4), 309 (×2), 310 (×2), 332 (×2), 408 (×2), 425 (×2), 452 (×2), 453 (×2), 472 (×2), 509 (×2), 509 (×2), 536 (×2), 562 (×2), 563 (×2), 601 (×2), 629 (×2), 890 (×2), 899 (×2), 914 (×2), 924 (×2), 972 (×2), 1004 (×2), 1066 (×2), 1109 (×2)."]}, "run_times": {"this_calculation": ["The learned potential PET-OMat, relaxation, and finite-displacement phonons in a supercell (224 atoms, 168 displacements): 1.9 min on 4 vCPUs (AMD EPYC).", "phonopy, phonon spectrum and thermal properties from given force constants (28 atoms): 2 s on 4 vCPUs (AMD EPYC).", "phonopy, phonon dispersion from given force constants (28 atoms): 1 s on 4 vCPUs (AMD EPYC).", "Together these used 7.7 vCPU-minutes."]}}